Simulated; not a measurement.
{"formula": "La2YPdPt2Sn3", "space_group": "Amm2", "property": "optical response and colour of a metal", "method": {"name": "r²SCAN", "program": "dft", "known_error": "In our tests on 21 metals, its reflectance near 633 nm missed the measured one by 4 percentage points in the median, but by 19 to 28 in copper, TiN and AuAl₂, and in an earlier test by 38 in VN."}, "notes": ["The spectrum is that of independent particles, without local fields or spin–orbit coupling. The free electrons' damping isn't calculated, but taken as 0.1 eV. The transitions between bands are smeared by 0.1 eV, and their lifetimes, which would smooth peaks and dips, are left out.", "A reflectance is a flat surface's at normal incidence, and the colour is that of its mirror reflection in daylight. They and ε are means over polarisations. The film is free-standing and has that mean ε, and the sunlight is AM1.5G. The sphere is far smaller than the wavelength, and a value for a range is a mean over photon energy. The dip is the lowest clear local minimum from 390 to 750 nm, and its place is only rough.", "r²SCAN misplaces the f levels of La, so the transitions from or to them are unreliable.", "The lowest plasmon is taken as the first energy at which ε₁ rises through zero with an ε₂ under 2, or under 5 if that zero is sharp. The strongest peak of energy loss can lie far higher. Over 8 eV ε₁ often grazes zero, so the plasmon can be many eV wide, and another zero could have counted. Its energy hasn't been tested against measurement."], "values": {"unscreened_plasma_energy_of_free_electrons_eV": 2.63, "least_unscreened_plasma_energy_over_polarisations_eV": 2.09, "polarisation_of_plasmon_and_onset": "along a", "lowest_plasmon_eV": 13.48, "interband_onset_eV": null, "reflectance_percent": {"450 nm": 48, "550 nm": 48, "633 nm": 56, "650 nm": 57}, "permittivity_at_633_nm": {"ε1": -2.0, "ε2": 21}, "dip_in_reflectance": {"wavelength_nm": 410, "reflectance_percent": 45}, "interband_ε2": {"0.5 eV": 25, "0.75 eV": 31, "1 eV": 29, "1.25 eV": 27, "1.5 eV": 30, "2 eV": 20, "3 eV": 13, "5 eV": 8.7}, "plasmonic_quality_−ε1/ε2_at_633_nm": 0.09, "colour_CIELAB": {"L*": 76, "a*": 4, "b*": 2, "C*": 4}, "sunlight_absorbed_by_an_opaque_piece_percent": 46, "daylight_through_a_10_nm_film_percent": 26, "width_of_hyperbolic_range_eV": 0.0, "absorption_of_a_small_sphere_in_water_um2_per_um3": {"400 to 700 nm": 14, "700 to 1350 nm": 4.1}, "mean_interband_ε2_from_800_to_2500_nm": 29}, "structure": {"cell": {"a": 4.15, "b": 13.218, "c": 7.629}, "sites": [["La", "4d", 0, 0.2072, 0], ["Y", "2a", 0, 0, 0.381], ["Pd", "2a", 0, 0, 0.7842], ["Pt", "4e", 0.5, 0.1612, 0.2936], ["Sn", "2b", 0.5, 0, 0.045], ["Sn", "4e", 0.5, 0.1227, 0.6628]], "relaxed_in": "r²SCAN", "starting_structure": "a calculated one from the Open Quantum Materials Database"}, "ground_state": {"method": "r²SCAN", "program": "dft", "energy_above_hull_meV_per_atom": 12, "magnetic_order": "none"}, "notes_on_the_results": {"notes": ["The free electrons' plasma energy is 2.63 eV (3.2 along a, 2.1 along b and 2.4 along c). The plasmon is given for light polarised along a, where the crystal conducts best. That polarisation's ε₁ first rises through zero at 0.44 eV, but with an ε₂ of 30 that is too damped to count as a plasmon. The lowest zero that is sharp, or has little loss, is the plasmon at 13.48 eV.", "Up to 8 eV, the mean ε₂ of the transitions between bands has local peaks of 32 at 0.8 eV and 32 at 1.6 eV. For light polarised along a, the ε₂ of the transitions between bands is already over 1 at 0.3 eV, the lowest energy that is looked at, so no onset is given. A clear window, in which it stays under 1 just above the plasmon, is looked for only where the plasmon lies under 5 eV.", "At 633 nm, by axis, ε is −0.29 + 15i along a, −1.8 + 23i along b and −3.9 + 25i along c. Depending on the polarisation, it reflects 50% along a, 57% along b and 60% along c, a contrast of 11 points by the unrounded values.", "The absorption of a small sphere of it in water has no strong, clear peak between 0.5 and 5 eV, but rises to 58 μm² per μm³ by 5 eV. The sphere's plasmon needs ε₁ near −3.5 and a small ε₂.", "From 2.67 eV to 3.34 eV, ε₁ is negative for one polarisation and positive for another, and that is the widest of several such stretches. But to count as hyperbolic it has to be larger in size than ε₂ in both, and no such range is 0.05 eV wide. Within that stretch it comes nearest at 2.84 eV, where ε is 4.1 + 11i along a, −3.4 + 16i along b and 0.72 + 15i along c."]}, "run_times": {"this_property": ["r²SCAN single point with independent-particle optics (9 atoms, 288 k-points, 72-point k-mesh for the optics, 169 bands, k·p interpolation between the k-points): 2.2 min on 4 vCPUs (AMD EPYC)."]}}